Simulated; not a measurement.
{"formula": "AlTiTaO6", "space_group": "P4_2nm", "property": "orbital make-up of the electronic states", "method": {"name": "r²SCAN, with Löwdin's projections of the states", "program": "our DFT code", "known_error": "In our tests on 61 crystals, our DFT code and VASP agreed within 0.05 eV on a centre and 1 point on a share nine times in ten, but another choice of orbitals often changes a share by 10 to 60% of itself, and typically moves a centre by 0.1 eV, or by 0.3 for an early metal's d and 0.7 for a metal's p."}, "notes": ["Our DFT code projects the states on free atoms' orbitals, made orthogonal by Löwdin's method, and our own script averages over energy, so counts and shares are approximate.", "A shell's centre is the mean energy of the middle 80% of its filled states, over all its element's atoms, and its marks are the means around their 10% and 90% points. Its count includes its share of the bonds, so a formally empty shell has one too.", "What a shell has below the lowest energy that is counted, as in the 2s bands of N, O and F, is left out, so its count can be short.", "Energies are from the valence-band top, and states are counted down to −12 eV. A shell may have gaps between its marks, so its centre is a mean and needn't be a level. Weight in a distant band can pull a mark far out, and the centre too.", "The shares of the highest filled and the lowest empty state are means over any states that are degenerate with them. Those within 0.3 eV can differ, since a flatter band nearby can outweigh that state.", "The rest of the states lies in shells that aren't named, such as most elements' outer s, or in no orbital, as between the atoms. Most metals' empty p shells aren't projected on, so their neighbours' counts and shares take in part of that weight.", "These states are calculated without spin–orbit coupling, which would split Ta 5d.", "The remaining notes are on the crystal's structure and ground state.", "The gap in r²SCAN is typically 20 to 30% too narrow, by our tests."], "values": {"filled_shells": {"Al 3p": {"electrons_per_atom": 0.6, "centre_eV": -4.52, "lower_mark_eV": -5.8, "upper_mark_eV": -2.3}, "Ti 3d": {"electrons_per_atom": 1.9, "centre_eV": -3.75, "lower_mark_eV": -5.7, "upper_mark_eV": -1.8}, "Ta 5d": {"electrons_per_atom": 2.3, "centre_eV": -4.31, "lower_mark_eV": -6.0, "upper_mark_eV": -2.1}, "O 2p": {"electrons_per_atom": 5.0, "centre_eV": -2.96, "lower_mark_eV": -5.4, "upper_mark_eV": -1.0}}, "shares_within_0.3_eV_of_the_valence_band_top_percent": {"O 2p": 98, "the rest": 1}, "shares_within_0.3_eV_of_the_conduction_band_bottom_percent": {"Ti 3d": 72, "Ta 5d": 13, "O 2p": 9, "the rest": 6}, "shares_of_the_highest_filled_state_percent": {"O 2p": 98, "Ti 3d": 1, "Ta 5d": 1}, "shares_of_the_lowest_empty_state_percent": {"Ti 3d": 68, "Ta 5d": 16, "O 2p": 7, "the rest": 9}}, "structure": {"cell": {"a": 4.575, "c": 8.867}, "sites": [["Al", "2a", 0, 0, 0], ["Ti", "2a", 0, 0, 0.3311], ["Ta", "2a", 0, 0, 0.6661], ["O", "4c", 0.1918, 0.1918, 0.1624], ["O", "4c", 0.1955, 0.1955, 0.8379], ["O", "4c", 0.2008, 0.2008, 0.4988]], "relaxed_in": "r²SCAN", "starting_structure": "a calculated one from the Materials Project"}, "ground_state": {"method": "r²SCAN", "program": "our DFT code", "energy_above_hull_meV_per_atom": 25, "magnetic_order": "none"}, "run_times": {"this_property": ["Our DFT code, r²SCAN single point with density of states (18 atoms, 108 k-points, 1,008-point k-mesh for the density of states): 24 s on 16 vCPUs (AMD EPYC)."]}}